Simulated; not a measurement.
{"property": "capture of carriers at a defect's level", "host": "α-Al₂O₃", "formula": "Al2O3", "space_group": "R-3c", "defect": "C on a site of O next to Ga on a site of Al", "symbol": "C_O–Ga_Al", "level": "(-1/-2)", "series": ["Capture at the levels of C_O–Ga_Al in α-Al₂O₃", "Capture at the (-1/-2) level of C_O in α-Al₂O₃, alone and with a neighbouring defect", "Capture at the (-1/-2) level of Ga_Al in α-Al₂O₃, alone and with a neighbouring defect"], "method": "Every value is calculated by DFT, and not measured, in our plane-wave PAW DFT code. Each is under its method's name: the screened hybrid HSE06; DD-r²SCAN, which is r²SCAN with a share of 1/ε∞ = 0.322 of unscreened exact exchange; the middle-range hybrid HISS; or plain r²SCAN, whose gap is too narrow. The cell has 190 sites, on r²SCAN's lattice, with one mean-value k-point and smooth cutoffs centred on 510 eV (HSE06 and HISS) and 540 eV (DD-r²SCAN and r²SCAN). Each charge's start came from a search of many sites, shapes and spins in r²SCAN and HSE06, on an earlier build. HSE06 relaxed those starts. To find two states that a downhill path joins, one charge's structure is then given the other charge and relaxed. Each method relaxed both states at those spins, and followed each along the line through the minima, with closed shells kept unpolarised. Lower electronic states were searched for at both minima's structures, and not at the other points. The points take a looser SCF tolerance than the default, which moved a test's energy by under 0.2 meV. Where the carrier leaves its orbital on the defect, the difference of the two curves is extended as a straight line. Levels have Kumagai and Oba's correction (Phys. Rev. B 89, 195205), and count from that method's own band edges. The ions beyond the cell are added, as a second vibration that a point charge displaces, to the relaxation energies, Huang–Rhys factors, light, barriers and cross-sections. Cross-sections follow Alkauskas, Yan and Van de Walle (Phys. Rev. B 90, 075202), on each method's anharmonic curves. All take HSE06's electron–phonon coupling with the bands within 26 meV of the edge, uncorrected for the cell's charge, and a point charge's Sommerfeld factor at HSE06's harmonic mean mass. That analysis is by our own code. There is no spin–orbit coupling, dispersion term, vibrational entropy or narrowing of the gap by vibrations.", "lab_check": {"result": "This kind missed most of the marks that were set before it was compared with measurements. Only its levels passed. The figures are HSE06's, mostly for Si, Ge and GaN, and no gate oxide or silicon nitride was checked.", "levels": "Passed in HSE06 and DD-r²SCAN, and missed in the other two. 55 of 57 were found, and missed by 0.13 eV on average (10% of the gap), and by up to 0.67. DD-r²SCAN's missed by 0.13, HISS's by 0.18 and r²SCAN's by 0.28. Differences within a host missed by 0.14 eV, which is 90% of their mean size, though those over 0.2 eV had the right sign in 93% of pairs. The only three in oxides (Ga₂O₃ and ZnO) were all about 0.4 eV too shallow (34 to 71% of their depth). HSE06's gaps of GaN and AlN are 8% too narrow, and the other hybrids' 5 to 16% too wide. Oxides' gaps may be further off.", "relaxation_energies": "Missed. 20 were too large by 0.17 eV on average (53% of the measured mean), as an offset and not a factor, and the other hybrids' were larger still. In GaN about 0.07 eV of that comes from how the measured ones are defined. Changes within a host were good to 28%, and those over 0.1 eV had the right sign in 96% of pairs. Ten phonon energies were 37% too low, largely as they leave out the ions beyond the cell.", "light": "Missed. All 16 energies were too low, by 0.45 eV on average (17%; DD-r²SCAN's missed by 12% and HISS's by 11%) and by up to 1.3 in ZnO, though changes over 0.2 eV within a host all had the right sign. Ten widths in GaN were within 11% on average, but their order was unreliable.", "cross_sections": "Missed badly. 30 of 44 got a value. The 16 that release under three times their relaxation energy were off by a median factor of 10, and by up to 10⁵. The other 14 were off by a median factor of about 6,000, and by up to 10¹⁰ or more, nearly all too low, as were all 7 at attractive centres.", "barriers": "Missed. The cross-sections' own had a value for only 11, which missed by 0.02 eV on average, or as much as their size. Of the 16 classical barriers on the curves, 8 were under 0.1 eV, and the rest were 0.12 to 2.3 eV. So a high barrier or a small cross-section here doesn't show that the real capture is slow."}, "known_error": "A random sample, of 69 levels of 25 defects, was repeated in HSE06 in a cell about twice as large, at one k-point. In gaps over 2 eV the levels moved by 0.3% of the gap on average, the relaxation energies by 1.5% of their mean and the barriers by 5% of theirs. In narrower gaps those were 1.3%, 7% and 27%, the last mostly in a few cases. Cross-sections typically moved under twofold, but at worst by over 10⁵ (in Ge). By the later, fuller set of those repeats, about one in nine distances between the minima, and one in seven Huang–Rhys factors, moved by 10% or more. Searching 26 crossings in all coordinates changed their barriers by about 20% of their mean, and lowered 5 by over 0.1 eV. In a small cell, VASP's HSE06 repeated 172 sums of the two relaxation energies to 0.3% of their mean in the wider gaps, and to 0.5% in the narrower. In one more it ended in another electronic state, and was 55% higher. A barrier that rests on an extended curve is rough. Searching 61 defects again, with three times the random moves, found a lower state at 7 of their 183 stable charges (4%).", "definitions": "Q is the mass-weighted distance along the straight line from the higher charge's minimum (x = 0) to the lower's (x = 1). A charge's relaxation energy is its energy at the other's structure above its own minimum. Its phonon energy is from the cell's curvature along Q about that minimum, and its Huang–Rhys factor counts the phonons in its relaxation. A barrier on the curves is the least classical energy at which the two states meet, with the carrier at its band's edge. Tunnelling or a crossing off the line can make a real activation energy far lower, and a repulsive centre's field adds to it. Marcus's is (released − λ)²/4λ, for the mean relaxation energy λ, where the two are within twofold. A capture is inverted if it releases more than the final charge's relaxation energy. Light's energies are vertical ones, between the level and that band's edge. They're given where they lie in the gap and both charges keep the carrier on the defect, and don't show that it glows. A width is at half height, for a Gaussian. It takes one vibration along the line for all those in the cell, and so is narrower than they would give wherever soft and stiff ones both take part. A cross-section is for direct capture by many phonons alone, into one final structure, and is the coefficient over √(3kT/m), with the density-of-states mass. It leaves out capture through excited or hydrogen-like states, other vibrations, Auger capture and light, so a real one can be far larger. The carrier is taken to be in its band, though many oxides trap holes by themselves. A host's atom between the sites, with an empty site beside it, has sometimes just swung aside by about 1 Å, with its bonds whole. A small v is a vacancy.", "notes_with_values_in_HSE06_unless_they_name_another_method": ["Some of these results are doubtful; see the notes after them."], "band_gap_eV": {"HSE06": 8.11, "DD-r²SCAN": 10.15, "HISS": 9.45, "r²SCAN": 7.15}, "level_above_valence_band_eV": {"HSE06": 5.24, "DD-r²SCAN": 6.48, "HISS": 6.0, "r²SCAN": 4.54}, "distance_between_the_minima_u½Å": {"HSE06": 1.63, "DD-r²SCAN": 1.67, "HISS": 1.7, "r²SCAN": 1.62}, "longest_move_of_an_atom_Å": {"HSE06": 0.14, "DD-r²SCAN": 0.14, "HISS": 0.14, "r²SCAN": 0.13}, "part_of_each_relaxation_energy_from_ions_beyond_the_cell_eV": 0.39, "states": [{"charge": -1, "net_spin_μB": 1, "structure_in_HSE06": "One Ga lies on a 6-fold site of Al, with 1 C at 1.86 Å and 5 O at 1.92 to 2.19 Å. One C lies on a 4-fold site of O, with 1 Ga at 1.86 Å and 3 Al at 1.89 to 1.98 Å. Those two atoms are 1.86 Å apart.", "relaxation_energy_eV": {"HSE06": 1.3, "DD-r²SCAN": 1.37, "HISS": 1.38, "r²SCAN": 1.28}, "phonon_energy_meV": {"HSE06": 54, "DD-r²SCAN": 54, "HISS": 54, "r²SCAN": 54}, "Huang_Rhys_factor": {"HSE06": 21.0, "DD-r²SCAN": 22.0, "HISS": 22.0, "r²SCAN": 20.0}}, {"charge": -2, "net_spin_μB": 0, "structure_in_HSE06": "One Ga lies on a 6-fold site of Al, with 1 C at 1.81 Å and 5 O at 1.93 to 2.28 Å. One C lies on a 4-fold site of O, with 1 Ga at 1.81 Å and 3 Al at 1.83 to 1.89 Å. Those two atoms are 1.81 Å apart.", "relaxation_energy_eV": {"HSE06": 1.29, "DD-r²SCAN": 1.36, "HISS": 1.36, "r²SCAN": 1.28}, "phonon_energy_meV": {"HSE06": 53, "DD-r²SCAN": 54, "HISS": 53, "r²SCAN": 53}, "Huang_Rhys_factor": {"HSE06": 20.0, "DD-r²SCAN": 22.0, "HISS": 22.0, "r²SCAN": 20.0}}], "electron_capture": {"reaction": "C_O–Ga_Al(-1) + e⁻ → C_O–Ga_Al(-2)", "centre": "repulsive", "energy_released_eV": {"HSE06": 2.87, "DD-r²SCAN": 3.66, "HISS": 3.45, "r²SCAN": 2.61}, "Marcus's_barrier_eV": {"HSE06": 0.48, "DD-r²SCAN": 0.97, "HISS": 0.79, "r²SCAN": 0.35}, "emitted_light_eV": {"HSE06": 1.58, "DD-r²SCAN": 2.31, "HISS": 2.08, "r²SCAN": 1.33}, "its_width_at_0_K_eV": {"HSE06": 0.7, "DD-r²SCAN": 0.72, "HISS": 0.72, "r²SCAN": 0.7}, "absorbed_light_that_frees_the_carrier_eV": {"HSE06": 4.18, "DD-r²SCAN": 5.04, "HISS": 4.83, "r²SCAN": 3.89}, "direct_multiphonon_cross_section_at_300_K_cm²": {"HSE06": 5.9e-22, "DD-r²SCAN": "under 1e-24", "HISS": 3.5e-24, "r²SCAN": 5.9e-21}, "in_HSE06": {"coupling_eV_per_u½Å": 0.012, "coupling_taken_at": "C_O–Ga_Al(-2)", "Sommerfeld_factor_at_300_K": 0.011, "coefficient_at_300_K_cm³_per_s": 1.1e-14, "cross_section_cm²": {"150 K": 7.3e-23, "450 K": 3.1e-21}, "its_activation_energy_near_300_K_eV": 0.09}}, "hole_capture": {"reaction": "C_O–Ga_Al(-2) + h⁺ → C_O–Ga_Al(-1)", "centre": "attractive", "energy_released_eV": {"HSE06": 5.24, "DD-r²SCAN": 6.48, "HISS": 6.0, "r²SCAN": 4.54}, "barrier_rests_on_an_extended_curve_in": "HSE06", "barrier_on_the_curves_eV": {"HSE06": "over 2.5", "DD-r²SCAN": "over 2.5", "HISS": "over 2.5"}, "Marcus's_barrier_eV": {"HSE06": "over 2.5", "DD-r²SCAN": "over 2.5", "HISS": "over 2.5", "r²SCAN": 2.08}, "emitted_light_eV": {"HSE06": 3.94, "DD-r²SCAN": 5.11, "HISS": 4.62, "r²SCAN": 3.26}, "its_width_at_0_K_eV": {"HSE06": 0.71, "DD-r²SCAN": 0.73, "HISS": 0.73, "r²SCAN": 0.7}, "absorbed_light_that_frees_the_carrier_eV": {"HSE06": 6.53, "DD-r²SCAN": 7.84, "HISS": 7.36, "r²SCAN": 5.82}, "doubts_on_the_cross_section": "In HSE06 the capture releases over three times its relaxation energy, where one vibration gives far too little, and other routes usually take over. An attractive centre often captures much faster through its hydrogen-like states.", "direct_multiphonon_cross_section_at_300_K_cm²": {"HSE06": "under 1e-24", "DD-r²SCAN": "under 1e-24", "HISS": "under 1e-24", "r²SCAN": "under 1e-24"}, "in_HSE06": {"coupling_eV_per_u½Å": 0.0021, "coupling_taken_at": "C_O–Ga_Al(-1)", "Sommerfeld_factor_at_300_K": 31.0}}, "agreement_between_methods": {"the_level_lies": {"in the gap's upper half": "HSE06, DD-r²SCAN, HISS and r²SCAN"}, "the_lower_barrier_on_the_curves_is": {"the electron's": "HSE06, DD-r²SCAN, HISS and r²SCAN"}, "the_electron's_capture_is": {"inverted": "HSE06, DD-r²SCAN, HISS and r²SCAN"}, "the_hole's_capture_is": {"inverted": "HSE06, DD-r²SCAN, HISS and r²SCAN"}, "range_of_λ_among_the_hybrids_as_percent_of_its_mean": 5}, "atoms_in_HSE06": {"orbital_that_takes_the_carrier": "By Löwdin's projections at x = 0.5 and one k-point, which can make like atoms differ, it has 67% on C1 (mostly p), and 0% on the half of the atoms that is furthest from the defect.", "bonds_and_near_distances_that_change_most_Å_from_-1_to_-2": ["O4–Ga1 2.121 → 2.243", "O3–Ga1 2.051 → 2.162", "Al3–O6 1.968 → 2.058", "O5–Ga1 2.194 → 2.278", "Al3–C1 1.977 → 1.893", "Al2–C1 1.974 → 1.892"], "columns": "atom | place at x = 0, in Å from the defect's middle | move to x = 1, in Å | moments at x = 0 and 1, in μB | Bader charges likewise", "nearest_atoms": ["Ga1 | 0.38 -0.77 -0.37 | 0.00 0.05 0.13 | 0.05 0.00 | 1.82 1.72", "C1 | -0.38 0.77 0.37 | 0.00 0.05 -0.01 | 0.58 0.00 | -2.02 -2.56", "Al1 | -2.04 0.61 1.25 | 0.03 0.02 -0.08 | 0.05 0.00 | 2.55 2.53", "O1 | -0.59 -2.24 0.39 | 0.00 -0.01 0.00 | 0.00 0.00 | -1.64 -1.64", "O2 | 2.15 -0.87 0.39 | 0.04 -0.01 0.01 | 0.01 0.00 | -1.64 -1.65", "Al2 | 0.32 2.06 1.68 | 0.01 -0.07 -0.01 | 0.06 0.00 | 2.56 2.55", "Al3 | 0.47 1.97 -0.94 | -0.07 -0.04 -0.01 | 0.05 0.00 | 2.56 2.55", "O3 | 1.15 -2.01 -1.80 | 0.00 0.00 0.01 | 0.00 0.00 | -1.65 -1.67", "O4 | -1.11 -0.80 -1.88 | -0.01 -0.01 -0.03 | 0.01 0.00 | -1.67 -1.69", "O5 | 1.18 0.56 -1.92 | 0.01 0.01 -0.02 | 0.00 0.00 | -1.69 -1.70", "O6 | 1.93 2.06 0.37 | 0.03 0.00 0.01 | 0.01 0.00 | -1.73 -1.73", "O7 | -1.25 2.13 -1.78 | -0.03 0.05 -0.07 | 0.04 0.00 | -1.72 -1.74"]}, "curves_in_HSE06": {"columns": "x | Q in u½Å | the cell's energy in eV above its own minimum, of C_O–Ga_Al(-1) | of C_O–Ga_Al(-2). Brackets mark a point that the curve leaves out, as one charge's electrons are changing their state there or before it, and a dash one that wasn't obtained.", "points": ["-1.66 | -2.71 | 2.603 | 6.244", "-1.22 | -2.00 | 1.403 | 4.402", "-0.80 | -1.31 | 0.602 | 2.909", "-0.39 | -0.64 | 0.141 | 1.733", "0.00 | 0.00 | 0.000 | 0.897", "0.25 | 0.41 | 0.057 | 0.505", "0.50 | 0.82 | 0.228 | 0.225", "0.75 | 1.22 | 0.512 | 0.056", "1.00 | 1.63 | 0.907 | 0.000", "1.82 | 2.96 | 2.955 | 0.602", "2.24 | 3.66 | 4.475 | 1.402", "2.69 | 4.39 | (6.358) | 2.602"]}, "host_crystal": {"primitive_cell_Å": ["-4.7596 0.0000 0.0000", "2.3798 -4.1219 0.0000", "-2.3798 1.3740 4.3321"], "supercell_matrix": [[-2, -3, -1], [0, 2, -1], [3, 0, -1]], "nearest_image_Å": 12.7, "means_over_directions_in_r²SCAN": {"optical_permittivity": 3.1, "static_permittivity": 10.1, "mean_longitudinal_optical_phonon_meV": 108}, "masses_of_one_band_and_valley_in_HSE06": {"electron": {"density_of_states": 0.38, "harmonic_mean": 0.38}, "hole": {"density_of_states": 2.1, "harmonic_mean": 0.9}}}, "notes_on_the_results": {"notes_with_values_in_HSE06_unless_they_name_another_method": ["When the lowest C_O–Ga_Al(-2) was given a hole, it relaxed to a state 1.44 eV above the lowest C_O–Ga_Al(-1)."]}, "run_times": ["HSE06 relaxation and search for lower electronic states in our DFT code, 4 runs (190 atoms): 20 to 29 s each on one H100.", "HSE06 in our DFT code: both charges' relaxations, the points of both curves, and the searches for lower electronic states (190 atoms): 157 s on one H100.", "HSE06 relaxation of the perfect supercell, and band edges in the primitive cell, in our DFT code (190 atoms): 22 s on one H200.", "HSE06 electron–phonon couplings with the band edges in our DFT code (190 atoms): 111 s on one H100.", "DD-r²SCAN in our DFT code: both charges' relaxations, the points of both curves, and the searches for lower electronic states (190 atoms): 229 s on one H100.", "DD-r²SCAN relaxation of the perfect supercell, and band edges in the primitive cell, in our DFT code (190 atoms): 14 s on one H200.", "HISS in our DFT code: both charges' relaxations, the points of both curves, and the searches for lower electronic states (190 atoms): 236 s on one H100.", "HISS relaxation of the perfect supercell, and band edges in the primitive cell, in our DFT code (190 atoms): 28 s on one H200.", "r²SCAN in our DFT code: both charges' relaxations, the points of both curves, and the searches for lower electronic states (190 atoms): 647 s on 32 vCPUs (AMD EPYC 9755).", "r²SCAN relaxation of the perfect supercell, and band edges in the primitive cell, in our DFT code (190 atoms): 12 s on 32 vCPUs (AMD EPYC)."]}